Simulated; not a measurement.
{"formula": "Cu2CdGeTe2S2", "space_group": "C2", "property": "point defect", "of": {"defect": "In on Cd's site"}, "method": {"name": "HSE06 supercell at one k-point, with the atoms held where r²SCAN left them after a search in PBEsol, and corrected for its size", "program": "VASP 6.6.1, with our DFT code for the band gap and the permittivities, and pydefect 0.10.1 for the correction"}, "notes": ["Only the nearest neighbours are listed, so longer bonds may be left out.", "A shallow level's depth isn't the hybrid's own, since the model takes its mass and permittivity from the study in r²SCAN.", "The remaining notes are on the crystal's structure and ground state.", "r²SCAN puts Cu's and Ag's filled d levels too high, so such a compound's gap is typically 0.6 to 1.1 eV too narrow, and can close."], "caution": "Some of these results are doubtful; see the notes after them.", "structure": {"cell": {"a": 12.505, "b": 5.831, "c": 5.839, "beta": 116.08}, "sites": [["Cu", "4c", 0.2502, 0, 0.3031], ["Cd", "2a", 0, 0.479, 0], ["Ge", "2b", 0, 0.0397, 0.5], ["Te", "4c", 0.142, 0.7794, 0.8721], ["S", "4c", 0.1306, 0.2427, 0.3984]], "relaxed_in": "r²SCAN", "starting_structure": "a calculated one from the Open Quantum Materials Database"}, "values": {"host_band_gap_eV": 1.04, "stable_charges": [1, 0], "transition_levels": [{"charges": "+1/0", "above_valence_band_eV": 1.04, "below_conduction_band_eV": 0.0, "kind": "shallow donor"}]}, "ground_state": {"method": "r²SCAN", "program": "our DFT code", "energy_above_hull_meV_per_atom": 41, "magnetic_order": "none"}, "notes_on_the_results": {"notes": ["Charges from +1 to −1 were calculated, in a supercell of 48 atoms whose images lie 10.8 Å apart. There, at one mean-value k-point, away from Γ, VASP relaxed eleven defect structures with PBEsol, and then, with r²SCAN, the best at each charge that the defect held. A relaxation stops, often at its first step in the second functional, once it is predicted to gain under 4 meV more in the first or 8 meV in the second, and that gain is counted. One that runs out of steps may have up to 50 meV left. The size correction (after Kumagai and Oba) uses a static permittivity of 12.1 to 13.6 by axis, from our DFT code's perturbation theory with r²SCAN. That functional gives this crystal a direct gap of only 0.41 eV, so the permittivity is a rough one, from a coarse k-mesh that avoids the points of high symmetry.", "VASP then ran HSE06 on three of the defect's structures and on the perfect cell, with the atoms held. Those are the states that were stable in r²SCAN or might become so, and the hybrid hasn't tested any other charge. The valence-band top is the perfect cell's highest level, moved by r²SCAN's step from its k-point to the true top, and the gap of 1.0 eV is HSE06's by our DFT code. These values leave out spin–orbit coupling, which narrows the ground state's gap by 0.05 eV.", "As the Fermi level rises through the gap, the defect's charge goes from +1 to 0. (+1/0) is shallow: no deeper state of its electron was found, and a hydrogen-like model with a calculated band mass of 0.12 free-electron masses binds it by under 0.01 eV. No negative state was found to be stable in the gap (though the crossing (+1/−1) lies only 0.24 eV inside the conduction band).", "Counting from the valence-band top, the study from r²SCAN's energies, in the same gap, has (+1/0) shallow, under 0.01 eV from the conduction-band bottom by a hydrogen-like model.", "At a charge of +1, it has 2 S at 2.55 Å and 2 Te at 2.82 Å, where Cd had 2 S at 2.58 Å and 2 Te at 2.82 Å."], "on_the_method": {"known_error": "Twenty donors' levels were 0.13 eV from measured ones on average, but the eight deeper than 0.1 eV were 0.3 off and the worst 1.2."}}, "run_times": {"this_property": ["Our DFT code, r²SCAN single point (8 atoms, 48 k-points): 9 s on 4 vCPUs (AMD EPYC).", "Our DFT code, HSE06 single point with band energies (8 atoms, 75 k-points, bands at 1 k-point): 76 s on 16 vCPUs (AMD EPYC).", "Our DFT code, r²SCAN single point with band energies (8 atoms, 5×5×5 k-mesh, bands at 4 k-points): 16 s on 4 vCPUs (AMD EPYC).", "Our DFT code, r²SCAN DFPT permittivity and Born charges with their ground state (8 atoms, 48 k-points): 2.9 min on 16 vCPUs (AMD EPYC).", "Our DFT code, r²SCAN DFPT Γ-point phonons with their ground state (8 atoms, 48 k-points): 14 min on 16 vCPUs (AMD EPYC).", "pydefect, finite-size charge corrections, 12 runs: 2 to 3 s each on 4 vCPUs (AMD EPYC), summing to 32 s.", "Its runs, timed or not, include those on the perfect crystal, and the semilocal search for the defect's structures."]}}